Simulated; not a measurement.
{"formula": "K10O3Br4", "space_group": "I4/mmm", "property": "band gap", "method": {"name": "HSE06, without phonons or spin–orbit coupling, but for the values that name the coupling", "program": "dft", "known_error": "In our tests on 150 semiconductors to which it gave 1 to 4 eV, HSE06 missed the measured gap by 0.3 eV on average, and was up to about 1 eV too narrow in ionic ones."}, "structure": {"cell": {"a": 5.132, "c": 36.849}, "sites": [["K", "4c", 0, 0.5, 0], ["K", "4e", 0, 0, 0.07], ["K", "4e", 0, 0, 0.2087], ["K", "8g", 0, 0.5, 0.1387], ["O", "2a", 0, 0, 0], ["O", "4e", 0, 0, 0.1405], ["Br", "4e", 0, 0, 0.2982], ["Br", "4e", 0, 0, 0.4311]], "relaxed_in": "r²SCAN+rVV10", "starting_structure": "a calculated one from the Alexandria database"}, "values": {"band_gap_eV": 2.19, "gap_type": "direct", "valence_top_at": "Γ", "conduction_bottom_at": "Γ", "least_direct_gap_eV": 2.19, "band_gap_with_spin_orbit_eV": 2.19}, "ground_state": {"method": "r²SCAN+rVV10", "program": "dft", "energy_above_hull_meV_per_atom": 1, "band_gap_eV": 1.31, "magnetic_order": "none"}, "notes_on_the_results": {"notes": ["Spin–orbit coupling doesn't change the gap in r²SCAN on this structure, and so is taken not to change HSE06's."]}, "run_times": {"this_property": ["HSE06 single point with band energies (17 atoms, 49 k-points, bands at 4 k-points): 36 s on 16 vCPUs (Intel Xeon).", "r²SCAN single point, 2 runs (17 atoms): 14 s (25 k-points) and 23 s (81 k-points) on 4 vCPUs (Intel Xeon).", "r²SCAN single point with band energies (17 atoms, 25 k-points, bands at 29 k-points): 7 s on 16 vCPUs (Intel Xeon).", "r²SCAN single point with band energies, 3 runs (17 atoms, 25 k-points): from 15 s (bands at 4 k-points) to 17 s (bands at 6 k-points) on 4 vCPUs (Intel Xeon), summing to 47 s.", "r²SCAN+SOC single point with band energies (17 atoms, 25 k-points, with a search for the band edges over many further k-points): 13 s on 16 vCPUs (Intel Xeon).", "Together these used 21 vCPU-minutes.", "Of these, the runs added for a study of the band edges with spin–orbit coupling (methods run: r²SCAN, r²SCAN+SOC) used 11 vCPU-minutes.", "A calculation may also rest on runs that weren't added for it."]}}